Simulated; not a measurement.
{"series": "The cleavage of C11b crystals on (1 0 0)", "what_changes": "the crystal", "about": "These values are gathered from the members' own records, and the series may have further members that aren't given here. A pair of members is compared in the methods that have both. The methods disagree on it if two put it in opposite orders, each by more than any stated margin, and it's otherwise too close to tell if one is within that margin. Signs are counted likewise. A percentage is null where the mean size is within the margin. Agreement between methods doesn't show that they're right.", "quantities": [{"quantity": "the lowest relaxed work of separation, in J/m²", "methods_and_checks": ["The work of separation is the energy to part the crystal at a cut, per unit area, and so is the sum of the two new faces' energies. The rigid one moves the two sides apart with no atom relaxed, and the traction is its slope with the opening. r²SCAN relaxed a member in VASP 6.6.1 (a patched build), and any other functional is a single point on its structures, strained to its own lattice but for HSE06 and r²SCAN+rVV10. The main method missed its check against published measurements, most of them taken from abstracts or at second hand: Griffith's toughness was off by 64% (1.3 MPa√m) at the median of 12 measured planes of metallic crystals, and too low in 9, as plastic flow adds to the real one, and the order was right in 60% of the pairs whose measurements differ by over 30%. The plane of lowest toughness was one that is seen to cleave most readily in 36 of 47 crystals."], "members": [{"member": "MoSi2", "r2SCAN": 5.34, "PBEsol": 5.67, "RPBE": 4.66, "r2SCAN+rVV10": 5.92}, {"member": "WSi2", "r2SCAN": 5.34, "PBEsol": 5.61, "RPBE": 4.62, "r2SCAN+rVV10": 5.94}], "agreement": {"margin": 0.03, "all methods": {"on_each_member's_sign": {"agree": 2, "disagree": 0}, "on_each_pair's_order": {"agree": 0, "disagree": 0, "too_close_to_tell": 1}}, "PBEsol against r2SCAN": {"on_each_member's_sign": {"agree": 2, "disagree": 0}, "on_each_pair's_order": {"agree": 0, "disagree": 0, "too_close_to_tell": 1}, "mean_difference": 0.3, "mean_absolute_difference_as_percent_of_the_mean_size": 5.6, "mean_absolute_difference_in_changes_between_members_as_percent_of_their_mean_size": null}, "RPBE against r2SCAN": {"on_each_member's_sign": {"agree": 2, "disagree": 0}, "on_each_pair's_order": {"agree": 0, "disagree": 0, "too_close_to_tell": 1}, "mean_difference": -0.7, "mean_absolute_difference_as_percent_of_the_mean_size": 13.1, "mean_absolute_difference_in_changes_between_members_as_percent_of_their_mean_size": null}, "r2SCAN+rVV10 against r2SCAN": {"on_each_member's_sign": {"agree": 2, "disagree": 0}, "on_each_pair's_order": {"agree": 0, "disagree": 0, "too_close_to_tell": 1}, "mean_difference": 0.59, "mean_absolute_difference_as_percent_of_the_mean_size": 11.0, "mean_absolute_difference_in_changes_between_members_as_percent_of_their_mean_size": null}}}, {"quantity": "the rigid work of separation, in J/m²", "methods_and_checks": ["The work of separation is the energy to part the crystal at a cut, per unit area, and so is the sum of the two new faces' energies. The rigid one moves the two sides apart with no atom relaxed, and the traction is its slope with the opening. r²SCAN relaxed a member in VASP 6.6.1 (a patched build), and any other functional is a single point on its structures, strained to its own lattice but for HSE06 and r²SCAN+rVV10. The main method missed its check against published measurements, most of them taken from abstracts or at second hand: Griffith's toughness was off by 64% (1.3 MPa√m) at the median of 12 measured planes of metallic crystals, and too low in 9, as plastic flow adds to the real one, and the order was right in 60% of the pairs whose measurements differ by over 30%. The plane of lowest toughness was one that is seen to cleave most readily in 36 of 47 crystals."], "members": [{"member": "MoSi2", "r2SCAN": 5.94, "PBEsol": 6.18, "RPBE": 5.19, "r2SCAN+rVV10": 6.5}, {"member": "WSi2", "r2SCAN": 6.1, "PBEsol": 6.27, "RPBE": 5.31, "r2SCAN+rVV10": 6.67}], "agreement": {"margin": 0.03, "all methods": {"on_each_member's_sign": {"agree": 2, "disagree": 0}, "on_each_pair's_order": {"agree": 1, "disagree": 0}}, "PBEsol against r2SCAN": {"on_each_member's_sign": {"agree": 2, "disagree": 0}, "on_each_pair's_order": {"agree": 1, "disagree": 0}, "mean_difference": 0.205, "mean_absolute_difference_as_percent_of_the_mean_size": 3.4, "mean_absolute_difference_in_changes_between_members_as_percent_of_their_mean_size": 43.7}, "RPBE against r2SCAN": {"on_each_member's_sign": {"agree": 2, "disagree": 0}, "on_each_pair's_order": {"agree": 1, "disagree": 0}, "mean_difference": -0.77, "mean_absolute_difference_as_percent_of_the_mean_size": 12.8, "mean_absolute_difference_in_changes_between_members_as_percent_of_their_mean_size": 25.0}, "r2SCAN+rVV10 against r2SCAN": {"on_each_member's_sign": {"agree": 2, "disagree": 0}, "on_each_pair's_order": {"agree": 1, "disagree": 0}, "mean_difference": 0.565, "mean_absolute_difference_as_percent_of_the_mean_size": 9.4, "mean_absolute_difference_in_changes_between_members_as_percent_of_their_mean_size": 6.3}}}, {"quantity": "the peak of the rigid traction, in GPa", "methods_and_checks": ["The work of separation is the energy to part the crystal at a cut, per unit area, and so is the sum of the two new faces' energies. The rigid one moves the two sides apart with no atom relaxed, and the traction is its slope with the opening. r²SCAN relaxed a member in VASP 6.6.1 (a patched build), and any other functional is a single point on its structures, strained to its own lattice but for HSE06 and r²SCAN+rVV10. The main method missed its check against published measurements, most of them taken from abstracts or at second hand: Griffith's toughness was off by 64% (1.3 MPa√m) at the median of 12 measured planes of metallic crystals, and too low in 9, as plastic flow adds to the real one, and the order was right in 60% of the pairs whose measurements differ by over 30%. The plane of lowest toughness was one that is seen to cleave most readily in 36 of 47 crystals."], "members": [{"member": "MoSi2", "r2SCAN": 42.8, "PBEsol": 43.2, "RPBE": 38.6, "r2SCAN+rVV10": 43.8}, {"member": "WSi2", "r2SCAN": 44.9, "PBEsol": 44.5, "RPBE": 40.1, "r2SCAN+rVV10": 46.1}], "agreement": {"margin": 0.3, "all methods": {"on_each_member's_sign": {"agree": 2, "disagree": 0}, "on_each_pair's_order": {"agree": 1, "disagree": 0}}, "PBEsol against r2SCAN": {"on_each_member's_sign": {"agree": 2, "disagree": 0}, "on_each_pair's_order": {"agree": 1, "disagree": 0}, "mean_difference": 0.0, "mean_absolute_difference_as_percent_of_the_mean_size": 0.9, "mean_absolute_difference_in_changes_between_members_as_percent_of_their_mean_size": 38.1}, "RPBE against r2SCAN": {"on_each_member's_sign": {"agree": 2, "disagree": 0}, "on_each_pair's_order": {"agree": 1, "disagree": 0}, "mean_difference": -4.5, "mean_absolute_difference_as_percent_of_the_mean_size": 10.3, "mean_absolute_difference_in_changes_between_members_as_percent_of_their_mean_size": 28.6}, "r2SCAN+rVV10 against r2SCAN": {"on_each_member's_sign": {"agree": 2, "disagree": 0}, "on_each_pair's_order": {"agree": 1, "disagree": 0}, "mean_difference": 1.1, "mean_absolute_difference_as_percent_of_the_mean_size": 2.5, "mean_absolute_difference_in_changes_between_members_as_percent_of_their_mean_size": 9.5}}}, {"quantity": "Griffith's toughness at its least, in MPa√m", "methods_and_checks": ["The work of separation is the energy to part the crystal at a cut, per unit area, and so is the sum of the two new faces' energies. The rigid one moves the two sides apart with no atom relaxed, and the traction is its slope with the opening. r²SCAN relaxed a member in VASP 6.6.1 (a patched build), and any other functional is a single point on its structures, strained to its own lattice but for HSE06 and r²SCAN+rVV10. The main method missed its check against published measurements, most of them taken from abstracts or at second hand: Griffith's toughness was off by 64% (1.3 MPa√m) at the median of 12 measured planes of metallic crystals, and too low in 9, as plastic flow adds to the real one, and the order was right in 60% of the pairs whose measurements differ by over 30%. The plane of lowest toughness was one that is seen to cleave most readily in 36 of 47 crystals."], "members": [{"member": "MoSi2", "r2SCAN": 1.51}, {"member": "WSi2", "r2SCAN": 1.57}]}]}